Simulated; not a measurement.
{"formula": "Na2Rh2TiO6", "space_group": "C2/m", "property": "spin–orbit splittings at the band edges", "method": {"name": "r²SCAN with spin–orbit coupling", "program": "dft", "known_error": "In our tests on 11 semiconductors with no atom heavier than tellurium, r²SCAN's split-off energies were typically 5% under the measured ones (in Carrier and Wei, arXiv:cond-mat/0403409), while its gaps are usually too narrow, and its spin splittings have had only one test against measurement (Sakano et al., arXiv:1205.3005)."}, "notes": ["The bands, and so the gap, were made self-consistent with spin–orbit coupling, with no atom moved.", "The crystal has an inversion, which with time reversal keeps every level twofold, so no band's spins are split.", "Coordinates of k are in the reciprocal axes of the conventional cell.", "The remaining notes are on the crystal's structure and ground state.", "In our tests on compounds of Rh, Ir, Pd, Pt or Au with oxygen or a halogen, the gap in r²SCAN was typically 30 to 50% narrower than HSE06's, which may itself be too wide."], "structure": {"cell": {"a": 5.206, "b": 9.059, "c": 5.712, "beta": 108.92}, "sites": [["Na", "4g", 0, 0.1723, 0], ["Rh", "4h", 0, 0.3346, 0.5], ["Ti", "2c", 0, 0, 0.5], ["O", "4i", 0.2486, 0, 0.3027], ["O", "8j", 0.229, 0.1641, 0.6947]], "relaxed_in": "r²SCAN", "starting_structure": "a calculated one from the Alexandria database"}, "values": {"r²SCAN_gap_without_the_coupling_eV": 1.66, "r²SCAN_gap_with_the_coupling_eV": 1.65, "valence_top_at": "zone-boundary point k = (0, 1, 0.5)", "conduction_bottom_at": "near k = (0.43, 0, −0.39)", "valence_spin_splitting_meV": 0, "valence_spin_splitting_coefficient_α_eV_Å": 0, "conduction_spin_splitting_meV": 0, "conduction_spin_splitting_coefficient_α_eV_Å": 0}, "ground_state": {"method": "r²SCAN", "program": "dft", "energy_above_hull_meV_per_atom": 28, "magnetic_order": "none"}, "notes_on_the_results": {"notes": ["Without the coupling, neither edge is a threefold level that lies clear of the other bands, so no split-off energy is given."]}, "run_times": {"this_property": ["r²SCAN+SOC single point with band energies (11 atoms, 80 k-points, with a search for the band edges over many further k-points): 12 s on 16 vCPUs (Intel Xeon)."]}}